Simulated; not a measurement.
{"formula": "Y2ZrPt2", "space_group": "P4/mbm", "property": "electric field gradients and quadrupole couplings", "method": {"name": "r²SCAN", "program": "dft", "known_error": "These runs use's own PAW data, which differ from the ground state's."}, "notes": ["The gradients are for atoms at rest. Vzz is the tensor's principal value of largest size. A coupling is the size of eQVzz/h, for the isotope's tabulated quadrupole moment Q (Stone, IAEA, INDC(NDS)-0833, 2021).", "Spin–orbit coupling is left out, which can move the gradients at and beside Pt. In our tests it moved some heavy elements' by next to nothing, and Bi's in Bi₂Se₃ by over half.", "We haven't compared a gradient at Pt with measurement, so the known error doesn't cover it."], "caution": "Some of these results are doubtful; see the notes after them.", "values": {"sites": {"Y": {"Vzz_1e21_V_per_m2": -6.72, "asymmetry": 0.48}, "Zr": {"Vzz_1e21_V_per_m2": 9.68, "asymmetry": 0.0, "isotope": "91Zr", "quadrupole_coupling_size_MHz": 41.2, "highest_NQR_line_MHz": 12.4}, "Pt": {"Vzz_1e21_V_per_m2": 30.3, "asymmetry": 0.57, "Vzz_axis": "at right angles to c"}}}, "structure": {"cell": {"a": 7.07, "c": 4.535}, "sites": [["Y", "4g", 0.1696, 0.6696, 0], ["Zr", "2b", 0, 0, 0.5], ["Pt", "4h", 0.3606, 0.8606, 0.5]], "relaxed_in": "r²SCAN", "starting_structure": "a calculated one from the Alexandria database"}, "ground_state": {"method": "r²SCAN", "program": "dft", "energy_above_hull_meV_per_atom": 99, "magnetic_order": "none"}, "notes_on_the_results": {"notes": ["By Löwdin's projections in the DFT code, Pt's d orbitals hold 8.97 electrons, and dxy + dx²−y² − (dxz + dyz)/2 − dz² is +0.05, with z along the axis of Vzz. These counts move charge from anions to cations, so they compare only between sites with like neighbours, and to about 0.03 electron. A positive imbalance makes Vzz more positive, but uneven p orbitals, which aren't counted, often outweigh it.", "The gradient at Pt is what is left of large parts that cancel.", "At Y and Zr, a coarser mesh of k-points may change the gradient by up to a quarter, or by 0.04 × 10²¹ V/m² where it is small."]}, "run_times": {"this_property": ["r²SCAN single point with electric field gradients (10 atoms, 1,764 k-points): 74 s on 4 vCPUs (Intel Xeon).", "r²SCAN single point with electric field gradients on a coarser k-mesh as a check (10 atoms, 882 k-points): 64 s on 4 vCPUs (Intel Xeon).", "r²SCAN single point (10 atoms, 384 k-points): 24 s on 4 vCPUs (AMD EPYC).", "Together these used 11 vCPU-minutes."]}}